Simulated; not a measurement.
{"formula": "Sb2TeSe2", "space_group": "R-3m", "property": "point defect", "of": {"defect": "Te vacancy"}, "method": {"name": "DD-RSH-CAM supercell at one k-point, with the atoms held where r²SCAN+rVV10 left them after a search in PBEsol, and corrected for its size", "program": "VASP 6.6.1, with our DFT code for the band gap and the permittivities, and pydefect 0.10.1 for the correction", "known_error": "Seven anion vacancies' levels were 0.2 eV from measured ones on average."}, "notes": ["Charges from +2 to 0 were calculated, in a supercell of 50 atoms whose images lie 10.9 Å apart. There, at one mean-value k-point, away from Γ, VASP relaxed seven defect structures with PBEsol, and then, with r²SCAN+rVV10, the best at each charge that the defect held. A relaxation stops, often at its first step in the second functional, once it is predicted to gain under 4 meV more in the first or 8 meV in the second, and that gain is counted. One that runs out of steps may have up to 50 meV left. The size correction (after Kumagai and Oba) uses a static permittivity of 21 to over 200 by axis.", "The remaining notes are on the crystal's structure and ground state.", "Without spin–orbit coupling, a narrow gap in r²SCAN+rVV10 of a compound of Sb, Te, Hg or Tl can be too wide as well as too narrow.", "With spin–orbit coupling a gap in r²SCAN+rVV10 is usually too narrow, so it needn't be nearer the real one than the gap without."], "caution": "Some of these results are doubtful; see the notes after them.", "structure": {"cell": {"a": 4.117, "c": 29.584}, "sites": [["Sb", "6c", 0, 0, 0.403], ["Te", "3a", 0, 0, 0], ["Se", "6c", 0, 0, 0.2131]], "relaxed_in": "r²SCAN+rVV10", "starting_structure": "a calculated one from the Materials Project"}, "values": {"host_band_gap_eV": 0.61, "stable_charges": null, "transition_levels": [{"charges": "+2/0", "above_valence_band_eV": null, "below_conduction_band_eV": null}]}, "ground_state": {"method": "r²SCAN+rVV10", "program": "our DFT code", "energy_above_hull_meV_per_atom": 47, "magnetic_order": "none"}, "notes_on_the_results": {"notes": ["VASP then ran DD-RSH-CAM on two of the defect's structures and on the perfect cell, with the atoms held. Those are the states that were stable in r²SCAN or might become so, and the hybrid hasn't tested any other charge. The valence-band top is the perfect cell's highest level, moved by r²SCAN's step from its k-point to the true top, and the gap of 0.6 eV is DD-RSH-CAM's by our DFT code. These values leave out spin–orbit coupling, which narrows the ground state's gap by 0.16 eV. DD-RSH-CAM's share of exact exchange falls from 100% at short range to 4% at long range, which is the inverse of the crystal's electronic permittivity, and is half way between at 0.4 Å.", "As the Fermi level rises through the gap, the defect's charge seems to go from +2 to 0. (+2/0) isn't settled: at a charge of +1, not every starting structure settled in the search for a distortion that traps its electron. Whatever that state's energy, the charges +2 and 0 cross 0.36 eV above the valence-band top and 0.24 eV below the conduction-band bottom. The charge of 0 may not be stable at all, since the state at a charge of +1 may lie lower. No negative state was found to be stable in the gap.", "Counting from the valence-band top, the study from r²SCAN+rVV10's energies, in HSE06's gap of 0.7 eV, has (+2/0) unsettled at 0.35 eV.", "At a charge of +2, its 6 nearest Sb (at first 3.15 Å away) move by under 0.05 Å on average. At a charge of 0, its 6 nearest Sb (at first 3.15 Å away) move by up to 0.1 Å outwards and 0.5 Å inwards.", "No run was made at a negative charge, since the search stops where PBEsol shows no level of the defect's own for more electrons, so such a state isn't ruled out. Not every starting structure settled in the search for a distortion that traps an electron at a charge of +2, so a lower state at a charge of +1 may have been missed.", "The remaining notes are on the crystal's structure and ground state.", "Another structure of this formula, one from the Materials Project in space group R3m, lies 38 meV per atom below the crystal."]}, "run_times": {"this_property": ["Our DFT code, r²SCAN DFPT permittivity and Born charges with their ground state (5 atoms, 338 k-points, 3,136-point k-mesh for the density and further k-points of its own for the field's response): 43 s on 16 vCPUs (AMD EPYC).", "Our DFT code, RPA@r²SCAN dielectric matrix at one q-point with its ground state (5 atoms, 4 k-points, 1,299 empty bands, 150 eV screening cutoff): 12 s on 16 vCPUs (AMD EPYC).", "Our DFT code, DD-RSH-CAM single point (5 atoms, 121 k-points): 39 s on 16 vCPUs (AMD EPYC).", "Our DFT code, DD-RSH-CAM's screened stand-in single point with band energies (5 atoms, 121 k-points, bands at 7 k-points): 1.7 min on 16 vCPUs (AMD EPYC).", "Our DFT code, r²SCAN single point, 2 runs (5 atoms): 4 s (100 k-points) and 5 s (338 k-points) on 4 vCPUs (AMD EPYC).", "Our DFT code, r²SCAN single point with band energies, 4 runs (5 atoms): from 5 s (144 k-points, bands at 4 k-points) to 10 s (200 k-points, bands at 104 k-points) on 4 vCPUs (AMD EPYC), summing to 28 s.", "Our DFT code, HSE06 single point with band energies (5 atoms, 121 k-points, bands at 7 k-points): 2.0 min on 16 vCPUs (AMD EPYC).", "Our DFT code, r²SCAN DFPT Γ-point phonons, permittivity and Born charges with their ground state (5 atoms, 338 k-points, 3,136-point k-mesh for the density and further k-points of its own for the field's response): 78 s on 16 vCPUs (AMD EPYC).", "Our DFT code, r²SCAN DFPT Γ-point phonons with their ground state (5 atoms, 1,058 k-points): 43 s on 16 vCPUs (AMD EPYC).", "pydefect, finite-size charge corrections, 6 runs: 2 to 4 s each on 4 vCPUs (AMD EPYC), summing to 18 s.", "Its runs, timed or not, include those on the perfect crystal, and the semilocal search for the defect's structures."]}}